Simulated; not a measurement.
{"formula": "Tl4Ta2Se11", "space_group": "P-1", "property": "electric field gradients and quadrupole couplings", "method": {"name": "r²SCAN+rVV10", "program": "dft", "known_error": "In our tests on 74 crystals, 83 quadrupole couplings of various elements lay typically 10% from the measured ones, and within 25% four times in five, though small ones can be far off."}, "notes": ["The gradients are for atoms at rest. Vzz is the tensor's principal value of largest size. A coupling is the size of eQVzz/h, for the isotope's tabulated quadrupole moment Q (Stone, IAEA, INDC(NDS)-0833, 2021). A site's number counts its element's sites in the structure's order.", "Spin–orbit coupling is left out, which can move the gradients at and beside Tl and Ta. In our tests it moved some heavy elements' by next to nothing, and Bi's in Bi₂Se₃ by over half.", "We haven't compared a gradient at Tl1, Tl2, Tl3 and Tl4 with measurement, so the known error doesn't cover it.", "The remaining notes are on the crystal's structure and ground state.", "Without spin–orbit coupling, a narrow gap in r²SCAN+rVV10 of a compound of Sb, Te, Hg or Tl can be too wide as well as too narrow."], "caution": "Some of these results are doubtful; see the notes after them.", "values": {"sites": {"Tl1": {"Vzz_1e21_V_per_m2": 9.01, "asymmetry": 0.61}, "Tl2": {"Vzz_1e21_V_per_m2": -5.72, "asymmetry": 0.73}, "Tl3": {"Vzz_1e21_V_per_m2": 9.22, "asymmetry": 0.95}, "Tl4": {"Vzz_1e21_V_per_m2": 11.7, "asymmetry": 0.46}, "Ta1": {"Vzz_1e21_V_per_m2": 11.6, "asymmetry": 0.47, "Vzz_axis": "at 21° to its shortest bond (to Se)", "isotope": "181Ta", "quadrupole_coupling_size_MHz": 892, "highest_NQR_line_MHz": 187}, "Ta2": {"Vzz_1e21_V_per_m2": 14.0, "asymmetry": 0.43, "Vzz_axis": "at 27° to its shortest bond (to Se)", "isotope": "181Ta", "quadrupole_coupling_size_MHz": 1076, "highest_NQR_line_MHz": 226}, "Se1": {"Vzz_1e21_V_per_m2": 48.8, "asymmetry": 0.41}, "Se2": {"Vzz_1e21_V_per_m2": 45.6, "asymmetry": 0.38}, "Se3": {"Vzz_1e21_V_per_m2": 47.4, "asymmetry": 0.45}, "Se4": {"Vzz_1e21_V_per_m2": 45.3, "asymmetry": 0.4}, "Se5": {"Vzz_1e21_V_per_m2": 49.6, "asymmetry": 0.4}, "Se6": {"Vzz_1e21_V_per_m2": 7.23, "asymmetry": 0.83}, "Se7": {"Vzz_1e21_V_per_m2": 45.7, "asymmetry": 0.36}, "Se8": {"Vzz_1e21_V_per_m2": 44.6, "asymmetry": 0.36}, "Se9": {"Vzz_1e21_V_per_m2": 48.3, "asymmetry": 0.42}, "Se10": {"Vzz_1e21_V_per_m2": -13.3, "asymmetry": 0.14}, "Se11": {"Vzz_1e21_V_per_m2": -6.97, "asymmetry": 0.43}}}, "structure": {"cell": {"a": 7.945, "b": 9.168, "c": 13.774, "alpha": 73.03, "beta": 89.31, "gamma": 85.92}, "sites": [["Tl", "2i", 0.0087, 0.2796, 0.3867], ["Tl", "2i", 0.256, 0.5888, 0.919], ["Tl", "2i", 0.2882, 0.0211, 0.9284], ["Tl", "2i", 0.4422, 0.2389, 0.5151], ["Ta", "2i", 0.1618, 0.8915, 0.3106], ["Ta", "2i", 0.3791, 0.6305, 0.1986], ["Se", "2i", 0.0497, 0.3107, 0.6186], ["Se", "2i", 0.0974, 0.5517, 0.1499], ["Se", "2i", 0.1061, 0.9237, 0.7461], ["Se", "2i", 0.1065, 0.8179, 0.128], ["Se", "2i", 0.1483, 0.1463, 0.1659], ["Se", "2i", 0.2289, 0.9624, 0.4615], ["Se", "2i", 0.2378, 0.5962, 0.3915], ["Se", "2i", 0.374, 0.5108, 0.6837], ["Se", "2i", 0.4483, 0.3378, 0.253], ["Se", "2i", 0.4739, 0.8696, 0.2507], ["Se", "2i", 0.4779, 0.2929, 0.9651]], "relaxed_in": "r²SCAN+rVV10", "starting_structure": "a measured one from the Crystallography Open Database"}, "ground_state": {"method": "r²SCAN+rVV10", "program": "dft", "energy_above_hull_meV_per_atom": 0, "magnetic_order": "none"}, "notes_on_the_results": {"notes": ["By Löwdin's projections, Ta1's d orbitals hold 3.74 electrons, and dxy + dx²−y² − (dxz + dyz)/2 − dz² is +0.17, with z along the axis of Vzz; Ta2's d orbitals hold 3.73 electrons, and dxy + dx²−y² − (dxz + dyz)/2 − dz² is +0.19, with z along the axis of Vzz. These counts move charge from anions to cations, so they compare only between sites with like neighbours, and to about 0.03 electron. A positive imbalance makes Vzz more positive, but uneven p orbitals, which aren't counted, often outweigh it.", "Where the asymmetry is near 1, Vzz's sign and axis say little."]}, "run_times": {"this_property": ["r²SCAN+rVV10 single point with electric field gradients (34 atoms, 48 k-points): 52 s on 16 vCPUs (AMD EPYC).", "r²SCAN+rVV10 single point (34 atoms, 48 k-points): 74 s on 16 vCPUs (AMD EPYC).", "Together these used 34 vCPU-minutes."]}}